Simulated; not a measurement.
{"formula": "KLu5S8", "space_group": "C2/m", "property": "spin–orbit splittings at the band edges", "method": {"name": "r²SCAN with spin–orbit coupling", "program": "dft", "known_error": "In our tests on 11 semiconductors with no atom heavier than tellurium, r²SCAN's split-off energies were typically 5% under the measured ones (in Carrier and Wei, arXiv:cond-mat/0403409), while its gaps are usually too narrow, and its spin splittings have had only one test against measurement (Sakano et al., arXiv:1205.3005)."}, "notes": ["The bands, and so the gap, were made self-consistent with spin–orbit coupling, with no atom moved.", "The crystal has an inversion, which with time reversal keeps every level twofold, so no band's spins are split.", "Coordinates of k are in the reciprocal axes of the conventional cell.", "The remaining notes are on the crystal's structure and ground state.", "The gap in r²SCAN+rVV10 is typically 20 to 30% too narrow, by our tests."], "structure": {"cell": {"a": 19.806, "b": 3.868, "c": 9.307, "beta": 104.48}, "sites": [["K", "2a", 0, 0, 0], ["Lu", "2d", 0, 0.5, 0.5], ["Lu", "4i", 0.1548, 0, 0.445], ["Lu", "4i", 0.2021, 0, 0.8412], ["S", "4i", 0.0785, 0, 0.646], ["S", "4i", 0.2714, 0, 0.3553], ["S", "4i", 0.3313, 0, 0.0034], ["S", "4i", 0.421, 0, 0.6976]], "relaxed_in": "r²SCAN+rVV10", "starting_structure": "a calculated one from the Open Quantum Materials Database"}, "values": {"r²SCAN_gap_without_the_coupling_eV": 2.37, "r²SCAN_gap_with_the_coupling_eV": 2.35, "valence_top_at": "Γ", "conduction_bottom_at": "zone-boundary point k = (1, 0, 0)", "valence_split_off_energy_eV": 0.1, "valence_spin_splitting_meV": 0, "valence_spin_splitting_coefficient_α_eV_Å": 0, "conduction_spin_splitting_meV": 0, "conduction_spin_splitting_coefficient_α_eV_Å": 0}, "ground_state": {"method": "r²SCAN+rVV10", "program": "dft", "energy_above_hull_meV_per_atom": 27, "magnetic_order": "none"}, "notes_on_the_results": {"notes": ["Without the coupling, the valence edge at Γ has three levels within 164 meV. With it, the second pair of levels there lies 83 meV lower than the first, and the third 202 meV lower. That fits one threefold level which the crystal field has split, with a split-off energy of 100 meV, though the levels' orbitals weren't examined.", "Without the coupling, the conduction edge isn't a threefold level that lies clear of the other bands, so it gets no split-off energy."]}, "run_times": {"this_property": ["r²SCAN single point (14 atoms, 36 k-points): 12 s on 4 vCPUs (Intel Xeon).", "r²SCAN single point (14 atoms, 120 k-points): 11 s on 16 vCPUs (Intel Xeon).", "r²SCAN single point with band energies (14 atoms, 36 k-points, bands at 60 k-points): 7 s on 16 vCPUs (AMD EPYC).", "r²SCAN single point with band energies (14 atoms, 36 k-points, bands at 15 k-points): 24 s on 4 vCPUs (Intel Xeon).", "r²SCAN+SOC single point with band energies (14 atoms, 36 k-points, with a search for the band edges over many further k-points): 22 s on 16 vCPUs (AMD EPYC).", "Together these used 13 vCPU-minutes."]}}